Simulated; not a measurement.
{"property": "binding energies and charge levels of a defect pair", "host": "wurtzite AlN", "formula": "AlN", "space_group": "P6_3mc", "defect": "O on a site of N next to an interstitial N", "symbol": "O_N–N_i", "method": "The defects' values and the gaps are calculated by DFT, and not measured. The main ones are the hybrid HSE06's, with PBE0's and r²SCAN's beside them where those were obtained. The program is the DFT code, a plane-wave PAW code, at 420 eV, with one mean-value k-point in each supercell. In every functional the cell is held at r²SCAN's lattice, and the host's sites and the distances between them are r²SCAN's. At each charge r²SCAN relaxed many starts in the small cell (sites, bonds made or broken, spins and random moves), and the best of those in the main cell. HSE06 then relaxed the best few at the charges that might be stable, with further starts where a carrier might settle on one atom. PBE0, whose gap is wider, relaxed HSE06's lowest states again. Charged cells have Kumagai and Oba's correction (Phys. Rev. B 89, 195205), by our own code, with the static permittivity. Band edges are the perfect crystal's in the same functional, a hybrid's from a coarse mesh plus r²SCAN's change to a fine one, and they aren't shifted to the measured gap. As a check of the size, r²SCAN's lowest structures were relaxed again in the large cell. There is no spin–orbit coupling, dispersion term or vibrational energy. Each run's spin is collinear and fixed. Open shells with no net spin were tried only on dangling bonds in a covalent crystal, or where some moments had turned over by themselves. Holes on separate anions were mostly tried only with parallel spins, so their net spin is undecided.", "known_error": "Against 60 measured levels of pairs, most of them in Si and none a deep one in an oxide, this method's HSE06 missed by 0.09 eV on average and by at most 0.42, so close levels or spins may be in the wrong order, and 14 of the 60 came out metastable or at or beyond a band's edge. Against 18 measured binding energies HSE06 missed by 0.21 eV on average and by at most 0.74, nearly always binding too strongly. Other functionals' values weren't checked against measurements. Levels in wide-gap oxides and nitrides are probably less sure, since they move with the share of exact exchange. The large cell moved about 95% of r²SCAN's levels and bindings by 0.09 eV or less, though it tends to move a layered host's further. Searching 61 defects again, with three times the random moves, found a lower state in HSE06 for 5 of them, by 0.2 to 0.5 eV, and at 7 of 183 stable charges.", "definitions": "The two parts are nearest neighbours of their kinds of site, and an interstitial lies beside its partner or on an atom beside it. A binding energy is the separate parts' energy less the pair's, so it's positive where they attract. At a fixed charge the parts share it in the cheapest way that their counted states allow, which may leave a hole (h⁺) or an electron (e⁻) to the crystal. At a given Fermi level each has its own stable charge, and electrons come and go at that level. A neutral defect is the lowest of its neutral state and its charged ones with their carriers given to the crystal, at the band's edge or self-trapped. Each charge has the lowest sites, shape and spin that were found for it, so a level may join states on unlike sites. Levels are thermodynamic. Stable charges, structures and unlabelled values are HSE06's. A level at or just beyond an edge is of a localised state, and may lie inside the real gap, above all where HSE06's is too narrow. Another functional's values are for the same charges, from its own valence band, and may lie outside its own gap. They're left out where no such state was obtained in it, or its lowest isn't counted. A state isn't counted if a carrier has over 30% of its weight spread on the far half of the atoms, so shallow, hydrogen-like levels are missing, and such a donor or acceptor shows as charged across the gap. Nor is one in which the host breaks down at an extreme charge, by joining its anions with more holes than the parts bring or by further atoms leaving their sites, though most that have a milder charge's shape do count, as do most pairs with v_O at +2. Such states weren't searched in full. A state's energy is its cell's less the perfect cell's, with its electrons exchanged at the valence band's top and no reservoir for its atoms. Its nearest atoms are in Å from its middle. An atom's moment is the spin in its share of the cell, which can be a neighbour's dangling bond's. A small v is a vacancy.", "notes_with_values_in_HSE06_unless_they_name_another_method": ["Some of these results are doubtful; see the notes after them."], "band_gap_eV": {"HSE06": 5.6, "PBE0": 6.32, "r2SCAN": 4.88}, "binding_energies": {"at_fixed_charge": [{"reaction": "O_N(+1) + N_i(+2) → O_N–N_i(+3)", "binding_eV": {"HSE06": -1.58, "PBE0": -1.58, "r2SCAN": -1.77, "r2SCAN_in_the_large_cell": -1.73}}, {"reaction": "O_N(+1) + N_i(+1) → O_N–N_i(+2)", "binding_eV": {"HSE06": -1.19, "PBE0": -1.19, "r2SCAN": -1.21, "r2SCAN_in_the_large_cell": -1.22}}, {"reaction": "O_N(+1) + N_i(0) → O_N–N_i(+1)", "binding_eV": {"HSE06": 0.3, "PBE0": 0.3, "r2SCAN": 0.3, "r2SCAN_in_the_large_cell": 0.33}}, {"reaction": "O_N(+1) + N_i(-1) → O_N–N_i(0)", "binding_eV": {"HSE06": 1.26, "PBE0": 1.26, "r2SCAN": 1.25, "r2SCAN_in_the_large_cell": 1.24}}, {"reaction": "O_N(+1) + N_i(-3) → O_N–N_i(-2)", "binding_eV": {"HSE06": 4.62, "PBE0": 4.63, "r2SCAN": 4.65, "r2SCAN_in_the_large_cell": 4.68}}], "by_fermi_level_in_HSE06": [{"fermi_level": "the valence band's top", "reaction": "O_N(+1) + N_i(+3) + e⁻ → O_N–N_i(+3)", "binding_eV": {"HSE06": -1.68}}, {"fermi_level": "mid-gap", "reaction": "O_N(+1) + N_i(-1) → O_N–N_i(0)", "binding_eV": {"HSE06": 1.26}}, {"fermi_level": "the conduction band's bottom", "reaction": "O_N(-1) + N_i(-3) → O_N–N_i(-2) + 2 e⁻", "binding_eV": {"HSE06": 3.71}}], "between_neutral_defects_in_HSE06": {"binding_eV": {"HSE06": 3.86}, "with_their_carriers_in_the_crystal": []}}, "stable_charges_in_HSE06": [3, 2, 1, 0, -2], "charge_transition_levels": [{"transition": "(+3/+2)", "above_valence_band_eV": {"HSE06": 0.13, "PBE0": 0.5, "r2SCAN": -0.59, "r2SCAN_in_the_large_cell": -0.55}, "below_conduction_band_in_HSE06_eV": 5.47}, {"transition": "(+2/+1)", "above_valence_band_eV": {"HSE06": 0.74, "PBE0": 1.11, "r2SCAN": 0.19, "r2SCAN_in_the_large_cell": 0.16}, "below_conduction_band_in_HSE06_eV": 4.86}, {"transition": "(+1/0)", "above_valence_band_eV": {"HSE06": 1.75, "PBE0": 2.13, "r2SCAN": 1.19, "r2SCAN_in_the_large_cell": 1.23}, "below_conduction_band_in_HSE06_eV": 3.85}, {"transition": "(0/-2)", "above_valence_band_eV": {"HSE06": 3.33, "PBE0": 3.71, "r2SCAN": 2.7, "r2SCAN_in_the_large_cell": 2.7}, "below_conduction_band_in_HSE06_eV": 2.27}], "levels_of_metastable_charges_between": [{"transition": "(0/-1)", "above_valence_band_eV": {"HSE06": 3.96, "r2SCAN": 3.18}, "below_conduction_band_in_HSE06_eV": 1.64}, {"transition": "(-1/-2)", "above_valence_band_eV": {"HSE06": 2.7, "r2SCAN": 2.23}, "below_conduction_band_in_HSE06_eV": 2.9}], "parts_alone": {"O_N": {"stable_charges_in_HSE06": [1, -1], "charge_transition_levels": [{"transition": "(+1/-1)", "above_valence_band_eV": {"HSE06": 5.14, "PBE0": 5.52, "r2SCAN": 4.61, "r2SCAN_in_the_large_cell": 4.62}, "below_conduction_band_in_HSE06_eV": 0.46}], "levels_of_metastable_charges_between": [{"transition": "(+1/0)", "above_valence_band_eV": {"HSE06": 5.31, "PBE0": 5.69, "r2SCAN": 4.69, "r2SCAN_in_the_large_cell": 4.69}, "below_conduction_band_in_HSE06_eV": 0.29}, {"transition": "(0/-1)", "above_valence_band_eV": {"HSE06": 4.97, "PBE0": 5.35, "r2SCAN": 4.53, "r2SCAN_in_the_large_cell": 4.54}, "below_conduction_band_in_HSE06_eV": 0.62}]}, "N_i": {"stable_charges_in_HSE06": [3, 2, 1, 0, -1, -3], "charge_transition_levels": [{"transition": "(+3/+2)", "above_valence_band_eV": {"HSE06": 0.1, "PBE0": 0.47, "r2SCAN": -0.53, "r2SCAN_in_the_large_cell": -0.49}, "below_conduction_band_in_HSE06_eV": 5.5}, {"transition": "(+2/+1)", "above_valence_band_eV": {"HSE06": 0.52, "PBE0": 0.89, "r2SCAN": -0.03, "r2SCAN_in_the_large_cell": -0.04}, "below_conduction_band_in_HSE06_eV": 5.08}, {"transition": "(+1/0)", "above_valence_band_eV": {"HSE06": 2.23, "PBE0": 2.6, "r2SCAN": 1.7, "r2SCAN_in_the_large_cell": 1.7}, "below_conduction_band_in_HSE06_eV": 3.37}, {"transition": "(0/-1)", "above_valence_band_eV": {"HSE06": 2.71, "PBE0": 3.09, "r2SCAN": 2.13, "r2SCAN_in_the_large_cell": 2.14}, "below_conduction_band_in_HSE06_eV": 2.89}, {"transition": "(-1/-3)", "above_valence_band_eV": {"HSE06": 5.01, "PBE0": 5.4, "r2SCAN": 4.4, "r2SCAN_in_the_large_cell": 4.42}, "below_conduction_band_in_HSE06_eV": 0.58}], "levels_of_metastable_charges_between": [{"transition": "(-2/-3)", "above_valence_band_eV": {"HSE06": 4.2, "r2SCAN": 3.72}, "below_conduction_band_in_HSE06_eV": 1.39}]}}, "states": [{"method": "HSE06", "charge": 4, "stable_for_fermi_levels_eV": null, "net_spin_μB": 0, "structure": "One N lies between the sites, with 2 N at 1.27 to 1.41 Å and 2 Al at 2.24 Å. One O lies on a 4-fold site of N, with 4 Al at 1.86 to 1.96 Å. Those two atoms are 2.74 Å apart. Of the host's other atoms, these have drawn together: N–Al from 3.08 to 2.27 Å. Of the host's other atoms, these have drawn apart: Al–N from 1.89 to 3.00 Å and Al–N from 1.90 to 2.77 Å.", "energy_eV": {"HSE06": -564.987}, "of_which_Kumagai_Oba_correction_eV": 3.329}, {"method": "HSE06", "charge": 3, "stable_for_fermi_levels_eV": [0.0, 0.13], "net_spin_μB": 1, "structure": "One O lies 0.32 Å from a 4-fold site of N, with 4 Al at 1.89 to 1.97 Å. One N lies 0.88 Å from a 4-fold site of Al, with 2 N at 1.34 to 1.47 Å and 1 Al at 1.79 Å. Those two atoms are 2.57 Å apart. Of the host's other atoms, these have drawn together: N–Al from 3.08 to 1.98 Å, Al–Al from 3.07 to 2.55 Å and Al–N from 3.08 to 2.20 Å. Of the host's other atoms, these have drawn apart: N–Al from 1.90 to 3.06 Å and N–Al from 1.90 to 3.00 Å. Its largest moments, in μB, are 0.55 on N, 0.17 on N and 0.11 on N.", "energy_eV": {"HSE06": -565.818}, "of_which_Kumagai_Oba_correction_eV": 1.901, "nearest_atoms": ["O 0.98 -0.25 -0.80", "N -0.98 0.25 0.80", "N -0.94 0.58 2.10", "N -2.13 -0.11 -0.05", "Al -0.62 0.76 -0.88", "Al 0.97 -0.29 -2.69", "Al 2.44 0.71 0.03", "Al 0.82 -2.03 0.04", "Al -2.50 -0.30 2.72", "Al 0.81 -0.24 2.61", "Al -2.31 -0.23 -3.10"], "next_state_found": {"method": "HSE06", "higher_by_eV": {"HSE06": 0.47}, "net_spin_μB": 1, "structure": "One N lies between the sites, with 2 N at 1.37 to 1.44 Å and 2 Al at 1.93 to 2.12 Å. One O lies on a 4-fold site of N, with 4 Al at 1.89 to 1.97 Å and 1 N at 2.44 Å. Those two atoms are 2.44 Å apart. Of the host's other atoms, these have drawn apart: Al–N from 1.89 to 3.04 Å and Al–N from 1.90 to 2.75 Å. Its largest moments, in μB, are 0.55 on N, 0.17 on N and 0.11 on N."}}, {"method": "HSE06", "charge": 2, "stable_for_fermi_levels_eV": [0.13, 0.74], "net_spin_μB": 0, "structure": "One O lies on a 4-fold site of N, with 4 Al at 1.90 to 1.96 Å and 1 N at 2.44 Å. One N lies between the sites, with 1 N at 1.27 Å and 2 Al at 1.83 to 2.24 Å. Those two atoms are 2.44 Å apart. Of the host's other atoms, these have drawn together: N–Al from 3.08 to 2.21 Å. Of the host's other atoms, these have drawn apart: N–Al from 1.90 to 2.87 Å.", "energy_eV": {"HSE06": -565.693}, "of_which_Kumagai_Oba_correction_eV": 0.907, "nearest_atoms": ["O 0.77 -0.23 -0.92", "N -0.77 0.23 0.92", "N -1.01 0.77 2.04", "Al -0.89 0.77 -0.83", "Al 0.74 -0.23 -2.81", "Al 2.25 0.73 -0.14", "Al 0.64 -2.01 -0.11", "Al 0.76 -0.32 2.47", "N -2.49 -0.19 -0.79", "Al -2.61 -0.30 2.52"]}, {"method": "HSE06", "charge": 1, "stable_for_fermi_levels_eV": [0.74, 1.75], "net_spin_μB": 1, "structure": "One O lies 0.33 Å from a 4-fold site of N, with 4 Al at 1.85 to 2.15 Å and 1 N at 2.36 Å. One N lies between the sites, with 1 N at 1.36 Å and 4 Al at 1.77 to 2.29 Å. Those two atoms are 2.36 Å apart. Of the host's other atoms, these have drawn apart: Al–N from 1.89 to 2.78 Å. Its largest moments, in μB, are 0.56 on N and 0.26 on N.", "energy_eV": {"HSE06": -564.95}, "of_which_Kumagai_Oba_correction_eV": 0.262, "nearest_atoms": ["O -0.70 -0.40 0.86", "N 0.70 0.40 -0.86", "N 1.46 0.87 -1.89", "Al -0.82 -0.48 -1.06", "Al -0.50 -2.16 1.40", "Al -2.12 0.67 1.39", "Al 1.14 0.67 1.12", "Al 2.83 -0.26 -1.14", "Al 1.19 2.62 -1.14"], "next_state_found": {"method": "HSE06", "higher_by_eV": {"HSE06": 0.67}, "net_spin_μB": 1, "structure": "One O lies 0.74 Å from a 4-fold site of N, with 1 N at 1.35 Å and 2 Al at 1.84 to 1.85 Å. Of the host's other atoms, these have drawn apart: Al–N from 1.90 to 2.67 Å and Al–N from 1.89 to 2.59 Å. Its largest moments, in μB, are 0.71 on N and 0.12 on O."}}, {"method": "HSE06", "charge": 0, "stable_for_fermi_levels_eV": [1.75, 3.33], "net_spin_μB": 0, "structure": "One O lies 0.93 Å from a 4-fold site of N, with 1 N at 1.44 Å and 2 Al at 1.74 to 1.83 Å. Of the host's other atoms, these have drawn apart: Al–N from 1.90 to 2.88 Å.", "energy_eV": {"HSE06": -563.199}, "of_which_Kumagai_Oba_correction_eV": 0, "nearest_atoms": ["O 0.00 0.00 0.00", "N 0.66 -0.38 1.22", "Al 0.46 -0.27 -1.65", "Al -1.07 0.62 1.35", "N -1.14 0.66 -1.97"], "next_state_found": {"method": "HSE06", "higher_by_eV": {"HSE06": 0.19}, "net_spin_μB": 0, "structure": "One O lies 0.97 Å from a 4-fold site of N, with 1 N at 1.45 Å and 2 Al at 1.72 to 1.92 Å. Of the host's other atoms, these have drawn apart: Al–N from 1.89 to 2.83 Å."}}, {"method": "HSE06", "charge": -1, "stable_for_fermi_levels_eV": null, "net_spin_μB": 1, "structure": "One O lies between the sites, with 3 Al at 1.73 to 1.96 Å and 1 N at 2.03 Å. Of the host's other atoms, these have drawn together: Al–N from 3.08 to 2.05 Å. Of the host's other atoms, these have drawn apart: Al–N from 1.90 to 3.14 Å. Its largest moments, in μB, are 0.58 on N and 0.24 on O.", "energy_eV": {"HSE06": -559.236}, "of_which_Kumagai_Oba_correction_eV": 0.144}, {"method": "HSE06", "charge": -2, "stable_for_fermi_levels_eV": [3.33, 5.6], "net_spin_μB": 0, "structure": "One O lies between the sites, with 3 Al at 1.79 Å.", "energy_eV": {"HSE06": -556.535}, "of_which_Kumagai_Oba_correction_eV": 0.689, "nearest_atoms": ["O 0.00 0.00 0.00", "Al 0.00 -1.65 -0.69", "Al -1.43 0.82 -0.69", "Al 1.43 0.82 -0.69", "N -1.68 0.97 1.30", "N 1.68 0.97 1.30", "N 0.00 -1.95 1.30", "N 1.67 -0.96 -1.45", "N -1.67 -0.97 -1.45", "N 0.00 1.93 -1.46", "Al 0.00 1.74 1.71", "Al -1.51 -0.88 1.71", "Al 1.51 -0.88 1.71"], "next_state_found": {"method": "HSE06", "higher_by_eV": {"HSE06": 0.36}, "net_spin_μB": 0, "structure": "One O lies between the sites, with 3 Al at 1.74 to 1.94 Å. Of the host's other atoms, these have drawn together: Al–N from 3.08 to 2.08 Å. Of the host's other atoms, these have drawn apart: Al–N from 1.90 to 2.91 Å."}}], "search": {"charges_tried": [-4, -3, -2, -1, 0, 1, 2, 3, 4], "r2SCAN_relaxations_in_the_small_cell": 550, "r2SCAN_relaxations_in_the_main_cell": 60, "HSE06_relaxations": 27}, "host_crystal": {"lattice": "relaxed in r²SCAN", "primitive_cell_Å": ["3.1066 0.0000 0.0000", "-1.5533 2.6904 0.0000", "0.0000 0.0000 4.9785"], "atoms_Å": ["Al 0.0000 1.7936 0.0010", "Al 1.5533 0.8968 2.4902", "N 0.0000 1.7936 1.9008", "N 1.5533 0.8968 4.3900"], "static_permittivity_in_r2SCAN_xx_yy_zz": [7.7, 7.7, 9.1], "supercells": {"small": {"atoms": 72, "nearest_image_Å": 9.6}, "main": {"atoms": 160, "nearest_image_Å": 12.4, "matrix": [[-4, 0, 0], [1, -2, 2], [2, 5, 0]], "k_point": [0.188, 0.145, 0.25]}, "large": {"atoms": 320, "nearest_image_Å": 15.9}}}, "notes_on_the_results": {"notes_with_values_in_HSE06_unless_they_name_another_method": ["O_N–N_i(+3) was, in r²SCAN, 1.06 eV lower with its parts further apart, which isn't counted.", "O_N–N_i(+3) was, in HSE06, 0.88 eV lower with its parts further apart, which isn't counted.", "O_N–N_i(+3) has more of the host's atoms off their sites than at 0, so its further carriers may be held by the rearranged host as much as by the defect.", "O_N–N_i(+2) was, in r²SCAN, 0.96 eV lower with its parts further apart, which isn't counted.", "O_N–N_i(+2) was, in HSE06, 0.70 eV lower with its parts further apart, which isn't counted.", "O_N–N_i(+2) has more of the host's atoms off their sites than at 0, so its further carriers may be held by the rearranged host as much as by the defect.", "O_N–N_i(+1) has more of the host's atoms off their sites than at 0, so its further carriers may be held by the rearranged host as much as by the defect.", "O_N–N_i(-2) is simply an interstitial O, since the N has taken the site back, so its binding is the gain from that exchange.", "O_N–N_i(+4) has a state in which atoms of the host have joined or left their sites to take the further holes, which isn't counted. It would lie under the less positive charges for a Fermi level below 0.13 eV."]}, "run_times": ["search of many r²SCAN relaxations, four at a time, in the small cell, 14 runs (72 to 73 atoms): 431 to 963 s each on 16 vCPUs (AMD EPYC).", "r²SCAN relaxation, in the main cell, 61 runs: 26 to 174 s each on 8 vCPUs (AMD EPYC, Intel Xeon).", "HSE06 band edges, in the primitive cell (4 atoms): 8 s on 32 vCPUs (AMD EPYC).", "r²SCAN band edges, in the primitive cell, 2 runs (4 atoms): 6 to 10 s each on 32 vCPUs (AMD EPYC).", "HSE06 relaxation, in the main cell, 28 runs: 5 to 15 s each on one H100.", "r²SCAN relaxation, in the large cell: 29 s on 32 vCPUs (AMD EPYC).", "r²SCAN relaxation, in the large cell, 5 runs: 4 to 8 s each on one H100.", "PBE0 relaxation, in the main cell, 6 runs: 4 to 6 s each on one H100.", "PBE0 band edges, in the primitive cell (4 atoms): 9 s on 32 vCPUs (AMD EPYC)."]}